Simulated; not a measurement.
{"formula": "Zr6MnFe5", "space_group": "Immm", "property": "magnetic moments under pressure", "method": {"name": "r²SCAN, from cells of slightly less and more volume with the shape and atoms relaxed, at 0 K", "program": "dft", "known_error": "In our tests of r²SCAN on three strongly magnetic metals, the net moment's fall with pressure was within 12% of the measured one in two of them, but three times too small in YFe₂, and in 29 crystals whose d ln m/d ln V was 1 or more, another meta-GGA found no magnetic order in half, and typically differed by a factor of two in the rest."}, "notes": ["The remaining notes are on the crystal's structure and ground state.", "r²SCAN puts the magnetic metals Cr, Fe and Co too low in energy beside many of their compounds, so one that has been made can seem unstable, most of all where that element is among its competing phases.", "r²SCAN can give a metal moments that are too large, or that the real one lacks, and can choose the wrong order."], "structure": {"cell": {"a": 4.567, "b": 6.512, "c": 13.765}, "sites": [["Zr", "4g", 0, 0.2597, 0], ["Zr", "8l", 0, 0.2454, 0.3299], ["Mn", "2b", 0, 0.5, 0.5], ["Fe", "2c", 0.5, 0.5, 0], ["Fe", "4i", 0, 0, 0.1588], ["Fe", "4j", 0.5, 0, 0.3322]], "relaxed_in": "r²SCAN", "starting_structure": "a guess, made by putting other elements into a known structure and scaling its cell"}, "values": {"log_moment_slope_with_log_volume": 1.96, "hydrostatic_bulk_modulus_GPa": 102}, "ground_state": {"method": "r²SCAN", "program": "dft", "energy_above_hull_meV_per_atom": 116, "magnetic_order": "ferrimagnetic"}, "notes_on_the_results": {"notes": ["With 2% less and more volume (steps of 0.02 in ln V), and the shape and atoms relaxed, in the same magnetic order, the pressure changes by +2.16 and −1.93 GPa, which is a bulk modulus of 102 GPa. Each 1% of volume changes a by 0.29%, b by 0.34% and c by 0.37%.", "The integral of the spin density's size, which is 1.71 μB per atom, changes by −3.95% when squeezed and by +3.91% when stretched, so d ln m/d ln V is 1.96. The net moment changes by −0.234 and +0.263 μB per formula unit."]}, "run_times": {"this_property": ["r²SCAN relaxation in a fixed cell, 6 runs (12 atoms, 480 k-points, spin-polarised): from 55 s to 86 s (both of those: 3 steps) on 16 vCPUs (Intel Xeon), summing to 6.6 min."]}}